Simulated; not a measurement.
{"formula": "Ag2MgGaF7", "space_group": "Imma", "property": "surface energy and band edges", "of": {"face": "(0 1 3)", "terminations": ["2 F, with F at 0.12 Å and Ag3Ga at 0.27 Å beneath it as cut", "2 F, with F at 0.13 Å and F at 0.23 Å beneath it as cut"]}, "method": {"name": "r²SCAN on a slab, with HSE06 for the band edges that are marked so", "program": "dft", "known_error": "In our tests on ten faces, ionisation energies were on average 0.4 eV off in HSE06 and 0.8 in r²SCAN, and up to 1.1 and 1.7 too low (MgO), and seven faces' affinities 0.3 and 0.4 eV off on average, and up to 0.9 and 1.2; the surface energy is untested."}, "notes": ["The band edges are the crystal's own, and leave out the face's states in the gap, which either side may hold.", "The cut parts a slightly buckled plane of atoms, and a face that ends in the whole plane can have very different values.", "The cut breaks 5.2 Ag–F (2.36 to 2.44 Å), 5.2 Mg–F (1.98 Å) and 1.7 Ga–F (1.91 Å) bonds per nm², besides 7.9 Ag–F (2.81 to 2.88 Å) contacts, for the two new faces together.", "The slab's two sides differ, so its energy and stress are their means, and any pair of numbers is in the order of the terminations.", "The slab is bare and stoichiometric. A learned potential (PET-OMat) chose its cut and starting positions, from which r²SCAN relaxed it, with its middle held. A reconstruction may have been missed.", "The remaining notes are on the crystal's structure and ground state.", "r²SCAN puts Cu's and Ag's filled d levels too high, so such a compound's gap is typically 1 to 2 eV too narrow, and can close."], "values": {"mean_surface_energy_J_per_m2": 0.6, "ionisation_energy_eV": [6.59, 6.81], "electron_affinity_eV": [4.38, 4.6], "ionisation_energy_hse06_eV": [7.68, 7.95], "electron_affinity_hse06_eV": [3.88, 4.14], "filled_surface_states_above_valence_top_eV": 0.66, "mean_tensile_surface_stress_averaged_over_directions_N_per_m": 0.6, "outer_atoms_move_out_from_slab_middle_A": [{"F": 0.09}, {"F": -0.09}]}, "structure": {"cell": {"a": 7.255, "b": 10.188, "c": 7.671}, "sites": [["Ag", "4a", 0, 0, 0], ["Ag", "4c", 0.25, 0.25, 0.25], ["Mg", "4d", 0.25, 0.25, 0.75], ["Ga", "4b", 0, 0, 0.5], ["F", "4e", 0, 0.25, 0.8454], ["F", "8h", 0, 0.0919, 0.2831], ["F", "16j", 0.1882, 0.1141, 0.5744]], "relaxed_in": "r²SCAN", "starting_structure": "a calculated one from the Materials Cloud three-dimensional crystals database, as copied in the data set Massive Atomic Diversity", "slab": {"atoms": 176, "thickness_A": 19.8, "surface_cell": {"a": 7.25, "b": 16.17, "gamma": 77.0}}}, "ground_state": {"method": "r²SCAN", "program": "dft", "energy_above_hull_meV_per_atom": 0, "magnetic_order": "none"}, "run_times": {"this_property": ["The learned potential PET-OMat, first guess at the structure, which DFT may not use (22 atoms): 13 s on 4 vCPUs (AMD EPYC).", "The learned potential PET-OMat, screening and relaxations of candidate slabs, 4 runs (at most 128 atoms): from 2.4 min (1 face) to 13 min (13 faces) on 16 vCPUs (AMD EPYC), summing to 23 min.", "r²SCAN single point, 20 runs: from 11 s (44 atoms, 24 k-points) to 10 min (132 atoms, 40 k-points, cell with vacuum) on 16 vCPUs (AMD EPYC), summing to 47 min.", "r²SCAN single point, 2 runs (22 atoms): 15 s (45 k-points) and 34 s (90 k-points) on 4 vCPUs (AMD EPYC).", "r²SCAN relaxation in a fixed cell, 4 runs (cell with vacuum): from 75 s (88 atoms, 6 k-points, 8 steps) to 3.5 min (132 atoms, 6 k-points, 8 steps) on 16 vCPUs (AMD EPYC), summing to 8.8 min.", "r²SCAN single point with band energies, 2 runs (cell with vacuum): 3.8 min (132 atoms, 6 k-points, bands at 17 k-points) and 7.9 min (176 atoms, 9 k-points, bands at 15 k-points) on 16 vCPUs (AMD EPYC).", "r²SCAN single point with band energies, 2 runs (22 atoms, bands at 1 k-point): 11 s (3×3×3 k-mesh) and 13 s (45 k-points) on 4 vCPUs (AMD EPYC).", "HSE06 single point with band energies (22 atoms, 45 k-points, bands at 1 k-point): 37 s on 16 vCPUs (AMD EPYC).", "HSE06 single point, 2 runs (2 k-points, cell with vacuum): 2.1 min (88 atoms) and 2.2 min (110 atoms) on 16 vCPUs (AMD EPYC).", "Together these used 26 vCPU-hours.", "These runs were for 6 cuts of its faces together."]}}